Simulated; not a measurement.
{"formula": "LaMn2Ge2", "space_group": "I4/mmm", "property": "vacancy", "of": {"defect": "Mn vacancy", "charge": 0}, "method": {"name": "r²SCAN supercell, relaxed in a fixed cell", "program": "dft", "known_error": "In 25 pure metals the vacancy's energy was 0.3 eV from the measured one on average and up to 1.1 eV off; no alloy or metallic compound was checked, and of magnetic compounds only two oxides, whose O vacancies were 0.3 and 0.9 eV too high."}, "notes": ["It is in an antiferromagnetic supercell of 100 atoms that repeats every 9.5 Å.", "In the compound the chemical potential of Mn is at most its element's, and wherever it is lower, the vacancy costs less by as much.", "The remaining notes are on the crystal's structure and ground state.", "r²SCAN can give a metal moments that are too large, or that the real one lacks, and can choose the wrong order.", "r²SCAN's large moments on Mn made several metals' volumes over 5% too large in our tests."], "caution": "The crystal's structure or ground state is in some doubt; see the notes after the results.", "structure": {"cell": {"a": 4.235, "c": 11}, "sites": [["La", "2a", 0, 0, 0], ["Mn", "4d", 0, 0.5, 0.25], ["Ge", "4e", 0, 0, 0.3798]], "relaxed_in": "r²SCAN", "starting_structure": "a calculated one from the Materials Project"}, "values": {"formation_energy_with_its_atom_put_in_its_element_eV": 1.36, "the_same_with_no_atom_moved_eV": 1.45, "element_as": "antiferromagnetic δ-Mn (space group Im-3m, lower in r²SCAN than its usual form)", "change_of_net_moment_muB": 4.3}, "ground_state": {"method": "r²SCAN", "program": "dft", "energy_above_hull_meV_per_atom": 0, "magnetic_order": "antiferromagnetic"}, "notes_on_the_results": {"notes": ["Relaxing moves the nearest atoms: 4 Ge by 0.07 Å inwards on average; 4 Mn by 0.03 Å outwards.", "A learned potential (PET-OMat) gave DFT its first guess, and found no other low minimum by pushing the atoms around this vacancy.", "The remaining notes are on the crystal's structure and ground state.", "In its magnetic order, a distortion shifts atoms by up to 0.03 Å, which is averaged out in the structure that is given."]}, "run_times": {"this_property": ["The learned potential PET-OMat, relaxations of a supercell with a vacancy (99 atoms, 1 defect position): 34 s on 16 vCPUs (Intel Xeon).", "r²SCAN relaxation in a fixed cell, 2 runs (9 k-points, spin-polarised, 5 steps): 5.5 min (100 atoms) and 6.1 min (99 atoms) on 16 vCPUs (AMD EPYC).", "r²SCAN single point, 2 runs (spin-polarised): 81 s (20 atoms, 360 k-points) and 2.9 min (99 atoms, 9 k-points) on 16 vCPUs (AMD EPYC).", "r²SCAN single point (20 atoms, 45 k-points, spin-polarised): 43 s on 4 vCPUs (AMD EPYC).", "r²SCAN single point (99 atoms, 72 k-points, spin-polarised): 13 min on 32 vCPUs (Intel Xeon).", "Together these used 12 vCPU-hours.", "Its runs, timed or not, include those on the perfect crystal, but not any shared ones behind its element's energy."]}}